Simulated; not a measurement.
{"formula": "YP5", "space_group": "P2_1/m", "property": "point defect", "of": {"defect": "Si on P's site", "site": ["P", "4f", 0.3847, 0.5919, 0.0456]}, "method": {"name": "r²SCAN supercell at one k-point, searched from several starting structures in PBEsol, corrected for its size, and set against HSE06's band edges", "program": "VASP 6.6.1, with our DFT code for the band edges and the permittivity, and pydefect 0.10.1 for the correction", "known_error": "Twenty-four acceptors' levels were 0.26 eV from measured ones on average, and mostly too deep; formation energies were 0.5 eV off for Schottky and Frenkel pairs, nearly all in halides, and a like calculation of neutral oxygen vacancies was 0.8 eV off."}, "notes": ["Charges from +1 to −1 were calculated, in a supercell of 48 atoms whose images lie 10.2 Å apart. There, at one mean-value k-point, away from Γ, VASP relaxed nine defect structures with PBEsol, and then, with r²SCAN, the best at each charge that the defect held. A relaxation stops, often at its first step in the second functional, once it is predicted to gain under 4 meV more in the first or 8 meV in the second, and that gain is counted. One that runs out of steps may have up to 50 meV left. The size correction (after Kumagai and Oba) uses a static permittivity of 12.4 to 14.7 by axis. Of three sites it is on the one that is lowest at a charge of −1, by 0.52 and 0.64 eV in PBEsol. Its other charges were started only there, and on another site its levels may differ.", "Only the nearest neighbours are listed, so longer bonds may be left out."], "caution": "Some of these results are doubtful; see the notes after them.", "structure": {"cell": {"a": 4.97, "b": 9.419, "c": 5.367, "beta": 102.24}, "sites": [["Y", "2e", 0.003, 0.25, 0.3475], ["P", "2e", 0.2809, 0.25, 0.8936], ["P", "4f", 0.2881, 0.5287, 0.4035], ["P", "4f", 0.3847, 0.5919, 0.0456]], "relaxed_in": "r²SCAN", "starting_structure": "a calculated one from the Materials Project"}, "values": {"host_band_gap_eV": 0.71, "stable_charges": [0, -1], "transition_levels": [{"charges": "0/-1", "above_valence_band_eV": 0.28, "below_conduction_band_eV": 0.42}], "formation_energy_with_fermi_level_at_valence_band_top_eV": {"+1": 1.57, "0": 1.54, "-1": 1.82}, "formation_energy_with_fermi_level_in_mid_gap_eV": 1.47, "growth_for_these_energies": {"favours_the_defect": "most", "chemical_potentials_from_elements_at_0_K_eV": {"Si": -0.38, "P": -0.05}, "in_equilibrium_with": ["solid YP from the Materials Project", "solid SiP₂ from the Materials Project"]}, "unpaired_electrons": {"0": 1, "-1": 0}, "capture_of_a_carrier": {"charge_before": 0, "captures": "electron", "zero_phonon_line_eV": 0.42, "relaxation_energy_eV": 0.18, "mean_phonon_energy_meV": 35, "huang_rhys_factor": 5.2, "classical_barrier_to_nonradiative_capture_eV": 0.08, "emission_peak_if_radiative_eV": null, "emission_width_at_300_K_eV": null}}, "ground_state": {"method": "r²SCAN", "program": "our DFT code", "energy_above_hull_meV_per_atom": 0, "magnetic_order": "none"}, "notes_on_the_results": {"notes": ["Aligned by the mean electrostatic potential, HSE06's valence-band top lies 0.30 eV below r²SCAN's, and its conduction-band bottom 0.07 eV above r²SCAN's, whose gap is 0.34 eV with the supercell's settings. Unless it is said below, a deep level stays put while those edges move, so its depth changes by that edge's shift.", "No positive state was found to be stable in the gap (though the crossing (+1/0) lies only 0.03 eV inside the valence band).", "At a charge of −1, it has 3 P at 2.22 to 2.28 Å, where P had 3 P at 2.16 to 2.20 Å. At a charge of 0, with one unpaired electron and 43% of the atoms' spin on one Si and one Y, it has 3 P at 2.23 Å, where P had 3 P at 2.16 to 2.20 Å.", "At a charge of +1 it or the atoms near it can rearrange, but the best such structure that was found misses being stable by 0.03 eV where it comes nearest: it has 4 P at 2.16 to 2.60 Å, where P had 3 P at 2.16 to 2.20 Å, and lies 0.7 Å off the site.", "At a charge of 0 the defect can capture an electron from the conduction-band bottom, which frees 0.42 eV. The atoms then move, by 1.3 amu^½ Å in mass-weighted distance, and give 0.18 eV to phonons, so the emission peaks at 0.24 eV. By the forces that set off that motion, the phonons' mean energy is 35 meV, and so the Huang–Rhys factor is 5.2. That makes the band 0.19 eV wide at half its height in the cold, and 0.24 eV at 300 K. The two states' parabolas cross 0.08 eV up, which is the classical barrier to capture without light. Any error in HSE06's gap passes into these energies. Stiff modes rule the phonons' mean energy, so the Huang–Rhys factor is a lower bound. By these energies so much of what the capture frees goes to phonons that it would hardly give light, so its peak and width are only for information. In our tests in GaN, this method's emission peaks were 0.15 to 0.9 eV too low.", "The remaining notes are on the crystal's structure and ground state.", "In r²SCAN, a gap as narrow as this crystal's is often half the real one, or less."]}, "run_times": {"this_property": ["Our DFT code, r²SCAN single point (12 atoms, 40 k-points): 6 s on 4 vCPUs (AMD EPYC).", "Our DFT code, HSE06 single point with band energies (12 atoms, 72 k-points, bands at 2 k-points): 1.7 min on 16 vCPUs (AMD EPYC).", "Our DFT code, r²SCAN single point with band energies (12 atoms, 90 k-points, bands at 4 k-points): 12 s on 4 vCPUs (AMD EPYC).", "Our DFT code, r²SCAN DFPT Γ-point phonons, permittivity and Born charges with their ground state (12 atoms, 108 k-points, further k-points of its own for the field's response): 1.8 min on 16 vCPUs (AMD EPYC).", "pydefect, finite-size charge corrections, 10 runs: 2 to 3 s each on 4 vCPUs, summing to 21 s.", "Its runs, timed or not, include those on the perfect crystal, and any on an element, but not those behind its hull of competing phases."]}}